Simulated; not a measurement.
{"what": "Modifying a surface, as before an etch: O replaced by 2 F, on bare amorphous Al₂O₃", "coverage": "8 exchanges in the cell, which is 7.2 per nm²", "series": "The coverage changes, through 1, 3, 6, 8 and 11 in the cell.", "method": "Plane-wave PAW DFT in our DFT code, with a smooth cutoff centred on 570 eV, a Γ-centred 2×2 mesh, a dipole correction, and Gaussian smearing of 0.02 eV, extrapolated to zero. Slabs and gases were relaxed in r²SCAN+rVV10. RPBE, rev-vdW-DF2 and HSE06 are single points on the r²SCAN+rVV10 structures and lattice, and of those only rev-vdW-DF2 has dispersion. The cell keeps the untreated lattice, so a modified layer can be strained. Energies have no zero-point, thermal or spin–orbit terms, and none is a barrier. Each slab's energy had a search for lower electronic states, spin-polarised ones included (a lighter one in HSE06). Each gas is the lowest of a few shapes, in each functional's own lowest spin, which needn't be the measured ground state.", "starting_surface": "Al₃₆H₆O₅₇, over 110.9 Å². The slab was cut from a glass that the learned potential PET-MAD-S 1.6 quenched from the melt, and that r²SCAN+rVV10 relaxed to zero stress. Its lower part is held, and carries three split water molecules. That potential placed the water, and annealed the slab, and r²SCAN+rVV10 then chose among several forms. This is one patch of 1.1 nm² of one glass, whose sites differ from each other and from other patches'.", "search": "Basin hopping with short anneals, on the learned potentials PET-MAD-XS and PET-MAD-S (1.6), which have no spin, tried 13,603 structures, with the added atoms on the surface, in its bonds and beneath it. From the lowest, 400 more were tried on another learned potential. The lowest structures from other starting surfaces, at a neighbouring coverage (after a further search) and with other added elements were also tried here, first on a learned potential. The surface's own atoms could move, but none was added or lost beyond the exchange, which fixes only the net composition. A structure didn't count if a molecule had come off, if two like added atoms had bonded, if one lay among the held atoms, or if it stood over 6 Å above the starting top. DFT calculated 22 of them and relaxed 13, with PET-MAD-S choosing the optimiser's steps. The lowest in this cell needn't be the real surface's form, nor one that it can reach.", "known_errors": "This surface's values haven't been checked against measurements. On elemental metals, r²SCAN+rVV10 overbound 14 measured adatoms by a mean 12% of their bonds (0.41 eV), and RPBE erred by 5%. Against nine measured enthalpies of reactions among main-group gases, the bare electronic energies were off by a mean 2% (0.16 eV) in r²SCAN+rVV10, 8% in RPBE, 5% in rev-vdW-DF2 and 2% in HSE06. Against four of tungsten's fluorides, which also lack spin–orbit coupling, r²SCAN+rVV10 overbound by a mean 7% (0.9 eV). Removal energies haven't been checked against measurements, and aren't etch rates. They can jump by several eV between coverages, with how well the hole heals. Of about 1,600 whose remaining atoms another calculation also reached, a fifth were over 10% lower with the rest in its lowest known form. RPBE's removal energies can be far below the others'. In one test each on Si, TiN and HfO₂, relaxing the slabs in RPBE at its own volume raised them by 1, 5 and 19% (up to 0.65 eV), which closed under a fifth of that difference. A second search, twice as hard and from another seed, ended over 0.05 eV a cell above or below the first in 3 of 78 plain overlayers, and in 33 of 76 rebuilt layers. Those 33 differed by a median 3% of the mean reaction energy (0.04 eV), and four by over 10%. On the same structures and one k-point, VASP differed from our DFT code by a mean 0.7% in both 173 reaction energies (0.01 eV) and 100 removal energies (0.03 eV). Lower structures can still have been missed. A rebuilt layer's shift of levels depends on the structure that its search ended in, which all the methods share. In 76 such layers a second search moved it by a mean 22% (0.24 eV) in r²SCAN+rVV10, and by up to 2 eV, with a change of sign. It moved 78 plain overlayers' shifts by a mean 4%, and seven of those by 0.05 to 0.5 eV.", "doubts": ["Some of these results are doubtful; see the notes after them."], "lowest_structure_in_r²SCAN+rVV10": "Back bonds broken in the cell, besides those of the atoms that were exchanged: 5. Added atoms that lie beneath a neighbour: 2. Atoms other than H, N, O, S and halogens that lie over 1.2 Å from the starting places that they best match: 5 Al (up to 3.5 Å). New bonds among the surface's own atoms: 7 Al–O.", "reaction_energies_eV (negative is downhill)": [{"reaction": "O(surface) + 2 HF(g) → 2 F(surface) + H₂O(g)", "mean_from_the_starting_surface": {"r²SCAN+rVV10": -2.03, "RPBE": -1.52, "rev-vdW-DF2": -1.8, "HSE06": -1.78}, "methods_on_its_sign": "they agree", "mean_from_6_to_8_in_the_cell": {"r²SCAN+rVV10": -1.63, "RPBE": -0.73, "rev-vdW-DF2": -1.3, "HSE06": -1.22}}, {"reaction": "O(surface) + F₂(g) → 2 F(surface) + 1/2 O₂(g)", "mean_from_the_starting_surface": {"r²SCAN+rVV10": -5.17, "RPBE": -4.56, "rev-vdW-DF2": -4.79, "HSE06": -4.98}, "methods_on_its_sign": "they agree"}], "taking_off_an_atom": {"about": "The energy to take one atom of the surface into the gas, alone or with ligands from within 5 Å. PET-MAD-S ranked up to 12 unlike atoms that have enough within that reach, mostly with only their own and the nearest others, and DFT relaxed what the easiest of those left behind. That had no further search, so each value is an upper bound on its reaction's energy in this cell. A lone atom was taken from a modified site. Bonds and moves are net changes, since a like atom can drop into the hole. Only these products were tried.", "from_this_surface": [{"leaves_as": "AlF₃(g)", "its_unpaired_electrons_in_r²SCAN+rVV10": 0, "energy_eV": {"r²SCAN+rVV10": 5.47, "RPBE": 3.49, "rev-vdW-DF2": 4.79, "HSE06": 4.61}, "methods_on_the_sign": "they agree", "bonds_cut": {"Al–O": 2, "Al–F": 3}, "its_ligands": "It had 2 of its 3 ligands, and took 1 from other atoms.", "atoms_tried": 12, "largest_move_of_the_rest_Å": 0.63, "with_the_rest_in_its_lowest_known_form": {"about": "Another calculation reached a lower structure of the remaining atoms, from another starting surface on the same held atoms. Getting there from this one may take several hops, which weren't calculated.", "energy_eV": {"r²SCAN+rVV10": 3.43, "RPBE": 0.73, "rev-vdW-DF2": 2.59, "HSE06": 2.28}}}]}, "the_modified_layer": {"about": "All in r²SCAN+rVV10, as means over each group. For the surface's own atoms, two numbers are the values before and after the modification. Bonds are judged by distance. A back bond joins two of the starting surface's atoms, other than H and terminal groups, and counts as broken once it's 25% longer or another atom has gone into it. ICOHP (more negative for a stronger covalent bond, and not a bond energy) and the bond order ICOBI come from our DFT code's own, still provisional projection, and compare only between bonds of the same elements. Bader's charges are left out where their basins are in doubt. Löwdin's depend on the projection, and show only trends.", "added_atoms": [{"atoms": "11 F, bonded to 2 Al", "height_over_those_Å": 0.6, "Bader_charge_e": -0.9, "Löwdin_charge_e": -0.46, "F–Al": {"length_Å": 1.823, "range_Å": [1.73, 2.08], "ICOHP_eV": -5.11, "ICOBI": 0.37}}, {"atoms": "3 F, bonded to 1 Al", "height_over_those_Å": 1.44, "Bader_charge_e": -0.87, "Löwdin_charge_e": -0.53, "F–Al": {"length_Å": 1.644, "ICOHP_eV": -7.82, "ICOBI": 0.66}}, {"atoms": "2 F, bonded to 2 Al, with at least one of those over 0.6 Å above it", "height_over_those_Å": -0.52, "Bader_charge_e": -0.91, "Löwdin_charge_e": -0.47, "F–Al": {"length_Å": 1.833, "range_Å": [1.77, 1.91], "ICOHP_eV": -4.91, "ICOBI": 0.35}}], "lowest_and_highest_added_atom_over_the_starting_top_Å": [-4.05, 1.72], "mean_distance_to_the_nearest_like_added_atom_Å": {"F": 2.47}, "the_surface's_atoms": [{"atoms": "6 Al, bonded to 1 F of the added atoms", "rise_Å": 0.07, "Bader_charge_e": [2.58, 2.59], "change_of_Löwdin_charge_e": 0.04, "back_bonds_an_atom": {"before": 4.5, "kept": 3.2, "broken": 0.5, "lost_in_the_exchange": 0.8, "new": {"O": 0.2}}, "kept_back_bonds": {"to": "O", "length_Å": [1.823, 1.797], "ICOHP_eV": [-5.57, -5.97], "ICOBI": [0.506, 0.555]}}, {"atoms": "5 Al, bonded to 2 F of the added atoms", "rise_Å": 0.44, "Bader_charge_e": [2.57, 2.61], "change_of_Löwdin_charge_e": 0.05, "back_bonds_an_atom": {"before": 4.0, "kept": 2.4, "broken": 0.2, "lost_in_the_exchange": 1.4, "new": {"O": 0.8}}, "kept_back_bonds": {"to": "O", "length_Å": [1.81, 1.85], "ICOHP_eV": [-5.84, -5.27], "ICOBI": [0.547, 0.466]}}, {"atoms": "3 Al, bonded to 3 F of the added atoms", "rise_Å": 0.29, "Bader_charge_e": [2.58, 2.62], "change_of_Löwdin_charge_e": 0.1, "back_bonds_an_atom": {"before": 4.3, "kept": 2.0, "lost_in_the_exchange": 2.3, "new": {"O": 0.3}}, "kept_back_bonds": {"to": "O", "length_Å": [1.818, 1.834], "ICOHP_eV": [-5.59, -5.42], "ICOBI": [0.518, 0.476]}}, {"atoms": "1 Al, bonded to 4 F of the added atoms", "rise_Å": 0.17, "Bader_charge_e": [2.57, 2.63], "change_of_Löwdin_charge_e": 0.12, "back_bonds_an_atom": {"before": 4.0, "kept": 1.0, "broken": 1.0, "lost_in_the_exchange": 2.0}, "kept_back_bonds": {"to": "O", "length_Å": [1.732, 1.755], "ICOHP_eV": [-6.65, -6.65], "ICOBI": [0.618, 0.617]}}], "broken_back_bonds_in_the_cell": 5}, "levels_eV": {"about": "The edges are the highest filled and lowest empty levels on the mesh, from the vacuum over the top face. The whole slab's are often states of its untreated back, so the upper half's take only levels with a third or more of their weight above about the starting slab's middle, and can jump by 1 eV or more as a level crosses that share. They are a thin slab's, which may be surface states, and aren't the bulk's ionisation energy or electron affinity.", "edges": {"r²SCAN+rVV10": {"before": {"whole_slab": [-7.21, -2.87], "upper_half": [-7.21, -2.87]}, "after": {"whole_slab": [-8.55, -3.77], "upper_half": [-8.6, -3.77]}}, "HSE06": {"before": {"whole_slab": [-8.04, -2.64], "upper_half": [-8.04, -2.64]}, "after": {"whole_slab": [-9.44, -3.6], "upper_half": [-9.49, -3.03]}}}, "rise_of_the_vacuum_level_over_the_held_atoms'_potential": {"r²SCAN+rVV10": 1.05, "RPBE": 1.05, "rev-vdW-DF2": 1.02, "HSE06": 1.11}}, "other_structures": {"others_that_r²SCAN+rVV10_relaxed_to_within_0.01_to_0.2_eV_a_cell": 2, "some_with_other_sites_or_bonds (which needn't be the next lowest)": [{"r²SCAN+rVV10_energy_above_this_one_eV_a_cell": 0.01, "added_atoms": "6 F bonded to 2 Al, with at least one of those over 0.6 Å above it; 5 F bonded to 1 Al; 5 F bonded to 2 Al. Broken bonds of the surface's own: 2. New ones: 4."}]}, "structure": {"about": "Relaxed in r²SCAN+rVV10, in Cartesian Å, and without its 27 deepest atoms.", "cell": [[10.363, 0.0, 0.0], [-0.074, 10.699, 0.0], [0.0, 0.0, 30.0]], "added": ["F 0.74 6.71 13.81", "F 9.60 10.58 13.60", "F 4.90 10.59 12.84", "F 9.31 7.19 11.85", "F 4.00 1.93 11.65", "F 1.21 1.13 11.64", "F 8.71 3.92 11.44", "F 3.94 5.66 10.98", "F 4.10 8.13 10.97", "F 2.52 3.74 10.69", "F 3.25 10.30 10.58", "F 0.47 5.12 10.54", "F 0.20 2.85 10.08", "F 4.96 1.41 9.68", "F 4.12 3.52 8.78", "F 4.29 10.49 8.04"], "others": ["Al 0.65 7.47 12.37", "Al 0.03 10.62 12.16", "O 1.04 9.15 12.04", "Al 5.31 0.62 11.39", "O 6.98 1.33 11.27", "O 1.80 7.05 11.11", "O 6.00 4.02 10.99", "Al 7.31 2.98 10.86", "O 9.41 0.40 10.80", "O 6.47 7.02 10.73", "Al 2.34 8.75 10.69", "O 6.06 9.87 10.54", "Al 8.20 7.20 10.47", "Al 2.23 5.48 10.39", "Al 5.57 5.49 10.32", "Al 7.68 10.63 10.29", "Al 3.50 2.40 10.00", "Al 5.53 8.34 9.99", "O 8.50 8.83 9.85", "Al 0.50 1.14 9.79", "Al 9.48 4.22 9.71", "O 0.93 10.02 9.56", "O 8.56 5.83 9.48", "O 8.09 3.07 9.26", "O 2.26 1.44 9.21", "O 2.73 8.56 8.89", "Al 10.00 9.02 8.88", "O 2.48 5.69 8.65", "O 5.26 5.82 8.64", "Al 2.54 10.42 8.63", "O 0.15 7.37 8.52", "O 7.33 0.38 8.52", "O 9.89 1.27 8.23", "O 5.95 8.41 8.22", "Al 1.89 7.25 8.07", "Al 8.22 1.85 8.02", "O 10.07 4.54 7.93", "Al 8.97 5.98 7.72", "Al 5.99 10.14 7.69", "Al 4.01 4.95 7.60", "O 9.97 9.60 7.25", "Al 5.88 6.84 7.18", "O 7.27 5.50 7.12", "O 1.94 10.63 6.96", "Al 0.95 4.02 6.78", "Al 0.23 0.58 6.74", "O 4.10 6.63 6.67", "O 2.73 4.05 6.62", "O 7.60 2.53 6.50", "O 9.01 7.10 6.36", "O 1.59 7.61 6.33", "O 0.80 2.33 6.24", "O 5.13 4.17 6.17", "Al 10.31 8.27 6.16", "Al 6.88 4.15 6.11", "O 5.97 10.43 5.97", "O 6.33 7.54 5.53", "O 4.03 1.36 5.51", "Al 2.94 10.63 5.50", "Al 3.14 7.39 5.43", "O 9.39 0.71 5.42", "Al 3.86 3.18 5.34", "O 0.42 4.94 5.33", "O 3.78 9.04 5.20"]}, "beyond_DFT": {"method": "The RPA is exact exchange and the random-phase approximation's correlation on PBEsol's orbitals, in our DFT code, as single points without spin on the r²SCAN+rVV10 structures, and rSE adds renormalised single excitations. The slabs have one shifted k-point, or 2×2 where that needed a large correction, and 10 Å or more of vacuum, and the response a cutoff of 200 eV, with our DFT code's own corrections for the mesh and that cutoff. A 2×2 mesh moved three such energies by at most 2%, and six with large corrections by 1 to 22% (about 0.02 eV at most). 400 eV moved three on Si(100) by about 1%. These values haven't been checked against measurements.", "k_mesh": "1×1", "reaction": "O(surface) + 2 HF(g) → 2 F(surface) + H₂O(g)", "mean_from_the_starting_surface_eV": {"RPA": -1.85, "RPA+rSE": -1.95}}, "notes_on_the_results": {"doubts": ["An added atom is bonded to a held one, so the slab is thin for this layer."]}, "run_times": ["r²SCAN+rVV10 relaxation of the starting surface in our DFT code, with other functionals' single points (99 atoms): 1,185 s on 16 vCPUs (Intel Xeon).", "r²SCAN+rVV10 relaxations of a gas in our DFT code, with other functionals' single points, 5 runs (2 to 4 atoms): 85 to 1,851 s each on 8 vCPUs (AMD EPYC).", "relaxations with the treatment undone, on the learned potential PET-MAD-S (1.6): 211 s on 16 vCPUs (Intel Xeon).", "HSE06 single points in our DFT code, from r²SCAN+rVV10's states (99 atoms): 407 s on 32 vCPUs (Intel Xeon).", "basin hopping on the learned potentials PET-MAD-XS and PET-MAD-S (1.6), 3 runs (107 atoms): 3,383 to 3,724 s each on 16 vCPUs (AMD EPYC).", "random changes to structures, with no calculation, 2 runs: 9 to 10 s each on 4 vCPUs (AMD EPYC, Intel Xeon).", "relaxations with a learned potential, and not DFT, 4 runs (107 atoms): 2 to 40 s each on one shared H100.", "r²SCAN+rVV10 relaxations of a coverage's candidates in our DFT code, with other functionals' single points, 2 runs (107 atoms): 604 to 2,075 s each on 16 vCPUs (AMD EPYC 9755, Intel Xeon).", "r²SCAN+rVV10 relaxations of the surfaces that products leave behind, in our DFT code, with other functionals' single points (103 atoms): 859 s on 16 vCPUs (Intel Xeon).", "HSE06 single points in our DFT code, from r²SCAN+rVV10's states (107 atoms): 43 s on one H100.", "the RPA on PBEsol's orbitals, in our DFT code, 3 runs (3 to 107 atoms): 14 to 45 s each on one H100.", "the RPA on PBEsol's orbitals, in our DFT code (2 atoms): 10 s on one H200."]}